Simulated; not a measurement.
{"formula": "Ba2TiRuO6", "space_group": "Fm-3m", "property": "magnetic ground state among collinear orders", "method": {"name": "r²SCAN", "program": "dft", "known_error": "On oxides and halides that come out as metals without a U in our tests, it told rightly whether a magnet has a net moment or is an antiferromagnet in 25 of 44, and gave moments to 32 of 38 that have no magnetic order. Its competing phases and elements may have used any of our builds. Put on one zero, their energies agreed within 0.13 meV per atom in nine of ten, but about one magnetic run in fifty ended in another state."}, "notes": ["The moments are spins alone, and a site's is that within a sphere whose radius is about 0.4 of its atom's shortest bond. That holds only a third to three quarters of a 4d or 5d ion's spin.", "Without a U, r²SCAN can turn an insulating oxide or halide with moments into a metal.", "r²SCAN can give a metal moments that are too large, or that the real one lacks, and can choose the wrong order."], "caution": "Some of these results are doubtful; see the notes after them.", "values": {"magnetic_order": "ferromagnetic", "kind_of_order_is_decided_in_this_method": true, "net_moment_μB_per_formula_unit": 2.0, "magnetisation_T": 0.18, "site_moments_μB": {"Ti": -0.09, "Ru": 1.13, "O": 0.1}, "spin_polarisation_at_fermi_level_percent": -100, "whole_band_gap_of_the_insulating_spin_eV": 1.89, "list_of_orders": [{"order": "parallel spins", "energy_meV_per_magnetic_atom": 0}, {"order": "spins opposed in 1/4 of the Ru–Ru pairs at 5.65 Å", "energy_meV_per_magnetic_atom": 38}, {"order": "spins opposed in half of the Ru–Ru pairs at 5.65 Å", "energy_meV_per_magnetic_atom": 90}, {"order": "spins opposed in 2/3 of the Ru–Ru pairs at 5.65 Å", "energy_meV_per_magnetic_atom": 158}]}, "structure": {"cell": {"a": 7.994}, "sites": [["Ba", "8c", 0.25, 0.25, 0.25], ["Ti", "4a", 0, 0, 0], ["Ru", "4b", 0.5, 0.5, 0.5], ["O", "24e", 0.2486, 0, 0]], "relaxed_in": "r²SCAN", "starting_structure": "a calculated one from the Alexandria database"}, "ground_state": {"method": "r²SCAN", "program": "dft", "energy_above_hull_meV_per_atom": 8}, "notes_on_the_results": {"notes": ["By their coarse meshes of k-points, the list's energies can be several meV off.", "The polarisation is averaged over about 0.1 eV, and is negative since it favours the minority spin.", "This is the lowest state found from nine collinear starts. The list's distances and energies, per Ru, are from rougher runs with fewer k-points, on the structure relaxed from parallel spins. With the two compared states relaxed and with the full k-points, the best other state of short period (spins opposed in half of the pairs at 5.65 Å) lies 79 meV per Ru higher. An order that turns over less often, as with two layers up and two down, or unevenly, as with one spin in four, lies closer to parallel spins, at +39 meV per Ru with the full k-points, but isn't counted as the best other state. The list leaves out the state without moments, which lies at +411.", "The Ru ions lie on a symmetry axis and, by a rough count from the net moment, may have their d level partly filled. Uniform strains that split it led to no clearly lower state, but no run started from a Jahn–Teller distortion that alternates from ion to ion. So r²SCAN could have missed a gap that needs such a distortion, or an order of the orbitals or charges.", "It is a half-metal, with its gap in the majority spin.", "The ground state leaves out spin–orbit coupling, which is strong on Ru, and can change or remove the moments, and with them the order and any gap."]}}